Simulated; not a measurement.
{"material": "amorphous Ti₀.₆Al₀.₄O₁.₈ on GaN", "family": "amorphous insulators on GaN and silicon carbide", "design": {"channel": "GaN", "host": "Ti", "guest": "Al", "share": 0.4, "nitrogen": 0}, "what": "one cell of amorphous Ti₀.₆Al₀.₄O₁.₈", "formula": "Al16Ti24O72", "method": "Quenched from the melt with the learned potential PET-MAD, which also gave the vibrations, and relaxed with its cell in r²SCAN (our DFT code). The gap with vibrations is from one snapshot, so its difference from the gap at rest is noisy. A gap is at Γ. It passes over one filled level for every 20 anions, and up to as many empty ones that are spread over fewer than ten atoms. The optical permittivity is from r²SCAN in VASP.", "check_against_measurements": {"summary": "Barriers for holes were compared with 18 photoemission values from three groups, mostly of simple oxides on GaN. A change of insulator within one group's values was 0.63 eV off, against 1.03 eV for predicting no change, but among the metal oxides alone it was hardly better than predicting no change. Barriers for electrons failed the same check (1.6 eV off, no better than no change), and oxynitrides, the interface's own dipole and the other properties are unchecked.", "properties": {"barrier for holes": {"bar": "missed, with an error in a change of 0.63 eV, where 0.5 was allowed and predicting no change gives 1.03", "least_change_taken_as_resolved": "0.65 eV"}}, "failed": {"barrier for electrons": "an error in a change of 1.63 eV, against a bar of 0.50 and 1.60 for predicting no change"}}, "known_limit": "Against 12 measured cases on GaN and SiC, ten of this method's conduction edges were within about 0.8 eV, as often high as low. MgO's was about 3 eV too low, and that of an oxide of Al and Ti 1.5 eV too high. So a change in the barrier for electrons between insulators was no better than predicting none.", "caveats": ["By our own rule, a cell is partly crystallised if its cations' strongest Bragg peak is over half a perfect crystal's. Glassy ones have 0.15 to 0.4 of it, and some lie between.", "The hybrid's gaps of these glasses can miss those of real films by about 2 eV either way. Silica's is 9.9 eV against a measured 8.9 (Afanas'ev and Stesmans, 2000), and MgO's barriers on GaN are 2.3 eV for holes and 0.1 for electrons, against a measured 1.2 and 2.8 (Supardan and colleagues, 2019)."], "quench_ps": 14.4, "partly_crystallised": false, "density_g_cm3": 3.035, "optical_permittivity_zz": 3.498, "gap_ev": {"r2scan": 3.337, "hse06": 4.586, "dielectric_dependent_pbe0": 5.718, "dielectric_dependent_pbe0_with_vibrations": 5.742}, "cations": {"Al": {"anions_around": 4.188, "median_bond_angstrom": 1.776}, "Ti": {"anions_around": 5.0, "median_bond_angstrom": 1.902}}, "largest_force_left_ev_angstrom": 0.048, "structure_from_learned_potential": {"lattice_angstrom": [[11.451, 0.0, 0.0], [0.0, 11.451, 0.0], [0.0, 0.0, 11.451]], "sites_fractional": [["O", 0.4495, 0.4962, 0.771], ["O", 0.8367, 0.88, 0.349], ["O", 0.3026, 0.3962, 0.2133], ["Ti", 0.7895, 0.8534, 0.9276], ["Al", 0.7807, 0.1226, 0.8659], ["O", 0.9571, 0.7001, 0.4017], ["O", 0.7005, 0.0052, 0.9406], ["Ti", 0.4008, 0.7248, 0.0732], ["Al", 0.3167, 0.211, 0.5352], ["O", 0.5626, 0.2719, 0.7723], ["Al", 0.1645, 0.8033, 0.9373], ["O", 0.3893, 0.6414, 0.2336], ["O", 0.0951, 0.5526, 0.1706], ["Al", 0.2124, 0.5733, 0.5325], ["Al", 0.6361, 0.8078, 0.6772], ["Al", 0.782, 0.0227, 0.5999], ["Ti", 0.1816, 0.8318, 0.6528], ["O", 0.2996, 0.1114, 0.4031], ["Ti", 0.4915, 0.5519, 0.6003], ["O", 0.017, 0.063, 0.1665], ["O", 0.4545, 0.1268, 0.5688], ["O", 0.5608, 0.6403, 0.044], ["Ti", 0.977, 0.1818, 0.2523], ["Ti", 0.5315, 0.9487, 0.9073], ["O", 0.9064, 0.8862, 0.8182], ["O", 0.9286, 0.1176, 0.8776], ["O", 0.0619, 0.5392, 0.5834], ["Al", 0.4638, 0.1706, 0.7197], ["O", 0.6643, 0.5105, 0.8596], ["O", 0.7587, 0.6724, 0.2245], ["O", 0.7384, 0.0464, 0.1756], ["O", 0.4319, 0.8406, 0.9664], ["O", 0.7846, 0.6888, 0.9741], ["O", 0.1218, 0.2679, 0.2787], ["O", 0.2389, 0.7617, 0.0744], ["Ti", 0.2851, 0.237, 0.3005], ["Ti", 0.5211, 0.0009, 0.4908], ["O", 0.864, 0.8967, 0.0495], ["O", 0.3617, 0.5975, 0.9758], ["O", 0.2187, 0.5306, 0.3833], ["O", 0.9966, 0.4526, 0.3673], ["Al", 0.654, 0.1159, 0.0717], ["O", 0.2975, 0.9745, 0.2318], ["O", 0.009, 0.3087, 0.696], ["O", 0.7425, 0.4712, 0.0858], ["O", 0.1623, 0.1901, 0.5576], ["Ti", 0.8664, 0.2469, 0.6634], ["Ti", 0.4715, 0.3311, 0.1481], ["O", 0.6847, 0.0434, 0.4839], ["O", 0.7053, 0.217, 0.9646], ["Ti", 0.4744, 0.7496, 0.3488], ["O", 0.4654, 0.0481, 0.8112], ["O", 0.409, 0.8779, 0.4205], ["O", 0.891, 0.2821, 0.1673], ["O", 0.5732, 0.6742, 0.645], ["Al", 0.7054, 0.6189, 0.0918], ["Al", 0.7258, 0.4365, 0.4773], ["O", 0.1774, 0.8012, 0.3641], ["Al", 0.8979, 0.8023, 0.6869], ["O", 0.3446, 0.2659, 0.6871], ["O", 0.3967, 0.1909, 0.191], ["Ti", 0.1226, 0.4471, 0.2787], ["O", 0.7326, 0.3927, 0.3323], ["O", 0.1931, 0.4432, 0.7936], ["O", 0.6248, 0.7616, 0.3959], ["O", 0.5914, 0.448, 0.5492], ["O", 0.7927, 0.3216, 0.7902], ["O", 0.3238, 0.49, 0.5944], ["O", 0.3421, 0.3212, 0.4231], ["O", 0.5005, 0.3866, 0.9933], ["Ti", 0.7793, 0.7207, 0.3663], ["Ti", 0.7514, 0.0219, 0.326], ["Ti", 0.4506, 0.994, 0.2021], ["Ti", 0.0876, 0.0597, 0.5704], ["O", 0.1023, 0.0049, 0.7222], ["O", 0.6158, 0.2503, 0.158], ["Al", 0.0175, 0.0032, 0.8461], ["Ti", 0.0527, 0.4523, 0.7335], ["O", 0.2221, 0.8039, 0.8004], ["Al", 0.3253, 0.4133, 0.7264], ["O", 0.7999, 0.5752, 0.4736], ["Al", 0.0054, 0.9329, 0.0925], ["O", 0.2326, 0.9562, 0.5561], ["O", 0.7462, 0.114, 0.716], ["O", 0.9211, 0.0931, 0.586], ["Al", 0.0991, 0.6905, 0.1121], ["Ti", 0.3815, 0.5067, 0.3171], ["O", 0.7749, 0.8688, 0.6211], ["Ti", 0.7491, 0.3516, 0.1876], ["O", 0.2443, 0.7123, 0.5774], ["O", 0.5146, 0.4381, 0.2531], ["O", 0.0748, 0.9907, 0.4049], ["O", 0.0951, 0.9429, 0.9662], ["O", 0.5459, 0.9124, 0.6115], ["O", 0.8639, 0.1289, 0.3527], ["O", 0.0252, 0.8103, 0.6106], ["Ti", 0.0262, 0.8387, 0.353], ["O", 0.6361, 0.8364, 0.8301], ["O", 0.0337, 0.8146, 0.1904], ["O", 0.446, 0.6069, 0.44], ["Ti", 0.8109, 0.5814, 0.852], ["Ti", 0.493, 0.5339, 0.9277], ["Al", 0.955, 0.559, 0.4667], ["O", 0.5544, 0.0257, 0.319], ["O", 0.4829, 0.8297, 0.1973], ["O", 0.0486, 0.7116, 0.9722], ["Ti", 0.2482, 0.9459, 0.3872], ["O", 0.8159, 0.3375, 0.5523], ["O", 0.82, 0.6786, 0.7327], ["O", 0.5184, 0.0385, 0.0573], ["O", 0.947, 0.506, 0.839], ["Ti", 0.6582, 0.3414, 0.8659]]}, "structure_after_r2scan": {"lattice_angstrom": [[11.277, -0.088, 0.012], [-0.088, 11.372, 0.096], [0.012, 0.096, 11.661]], "sites_fractional": [["O", 0.4492, 0.4951, 0.7732], ["O", 0.8369, 0.8804, 0.3464], ["O", 0.3023, 0.3961, 0.2173], ["Ti", 0.789, 0.8603, 0.9268], ["Al", 0.7818, 0.1351, 0.8602], ["O", 0.957, 0.7026, 0.4018], ["O", 0.699, 0.011, 0.9395], ["Ti", 0.4016, 0.7227, 0.0766], ["Al", 0.3228, 0.2133, 0.5336], ["O", 0.5574, 0.2696, 0.7804], ["Al", 0.1649, 0.8009, 0.9354], ["O", 0.3892, 0.64, 0.2355], ["O", 0.0922, 0.5528, 0.1758], ["Al", 0.2123, 0.5727, 0.5326], ["Al", 0.629, 0.8115, 0.6786], ["Al", 0.7792, 0.019, 0.5978], ["Ti", 0.1857, 0.8293, 0.6535], ["O", 0.3115, 0.1114, 0.4048], ["Ti", 0.4898, 0.5523, 0.5987], ["O", 0.0231, 0.064, 0.1665], ["O", 0.4609, 0.1319, 0.5702], ["O", 0.559, 0.6384, 0.0457], ["Ti", 0.9776, 0.1809, 0.2511], ["Ti", 0.5307, 0.9513, 0.9075], ["O", 0.9074, 0.887, 0.8166], ["O", 0.931, 0.1183, 0.8747], ["O", 0.0599, 0.5404, 0.5841], ["Al", 0.4625, 0.1681, 0.7192], ["O", 0.6724, 0.509, 0.8622], ["O", 0.7545, 0.6744, 0.2264], ["O", 0.7394, 0.0455, 0.1747], ["O", 0.4344, 0.8382, 0.9695], ["O", 0.7823, 0.6962, 0.9769], ["O", 0.121, 0.2678, 0.2867], ["O", 0.2381, 0.7604, 0.0725], ["Ti", 0.2872, 0.2374, 0.3023], ["Ti", 0.5173, 0.004, 0.4881], ["O", 0.867, 0.9051, 0.0441], ["O", 0.3577, 0.5944, 0.9779], ["O", 0.2181, 0.5292, 0.3867], ["O", 0.9916, 0.4531, 0.3727], ["Al", 0.6562, 0.1164, 0.0709], ["O", 0.2931, 0.9785, 0.2332], ["O", 0.0091, 0.3086, 0.6903], ["O", 0.7476, 0.4761, 0.0901], ["O", 0.1651, 0.1899, 0.5506], ["Ti", 0.8661, 0.2416, 0.6578], ["Ti", 0.4749, 0.3333, 0.1481], ["O", 0.6841, 0.0413, 0.4815], ["O", 0.7075, 0.2215, 0.9679], ["Ti", 0.4713, 0.7507, 0.3471], ["O", 0.4586, 0.0442, 0.8095], ["O", 0.407, 0.8775, 0.4181], ["O", 0.8961, 0.2856, 0.167], ["O", 0.5734, 0.6742, 0.646], ["Al", 0.7057, 0.6225, 0.0941], ["Al", 0.7219, 0.4339, 0.4751], ["O", 0.1769, 0.8006, 0.3604], ["Al", 0.8979, 0.8017, 0.6899], ["O", 0.343, 0.2636, 0.6853], ["O", 0.3967, 0.1919, 0.1926], ["Ti", 0.1186, 0.4477, 0.2849], ["O", 0.732, 0.3904, 0.3335], ["O", 0.1909, 0.4405, 0.793], ["O", 0.6232, 0.766, 0.3952], ["O", 0.587, 0.4459, 0.548], ["O", 0.7921, 0.3022, 0.7902], ["O", 0.3223, 0.4871, 0.5959], ["O", 0.3487, 0.3241, 0.421], ["O", 0.5014, 0.3871, 0.9947], ["Ti", 0.7767, 0.7203, 0.3659], ["Ti", 0.7479, 0.0205, 0.3236], ["Ti", 0.4486, 0.998, 0.2015], ["Ti", 0.0894, 0.0578, 0.57], ["O", 0.1057, 0.0091, 0.7206], ["O", 0.6187, 0.2509, 0.1587], ["Al", 0.0203, 0.0048, 0.8434], ["Ti", 0.0491, 0.4521, 0.7341], ["O", 0.2237, 0.8027, 0.8006], ["Al", 0.3243, 0.4101, 0.7271], ["O", 0.7961, 0.5749, 0.4723], ["Al", 0.0103, 0.9375, 0.0887], ["O", 0.2336, 0.956, 0.5543], ["O", 0.7444, 0.1058, 0.7139], ["O", 0.9202, 0.0912, 0.5823], ["Al", 0.0958, 0.6888, 0.1101], ["Ti", 0.3842, 0.5027, 0.3197], ["O", 0.7728, 0.8645, 0.6224], ["Ti", 0.7526, 0.3543, 0.1904], ["O", 0.2492, 0.7111, 0.5786], ["O", 0.5188, 0.441, 0.25], ["O", 0.0755, 0.99, 0.4029], ["O", 0.0989, 0.9428, 0.9623], ["O", 0.5394, 0.9132, 0.6076], ["O", 0.8629, 0.1294, 0.3509], ["O", 0.0277, 0.8103, 0.6151], ["Ti", 0.0245, 0.8405, 0.3442], ["O", 0.6338, 0.8414, 0.8276], ["O", 0.0325, 0.8148, 0.1845], ["O", 0.4454, 0.6062, 0.4396], ["Ti", 0.82, 0.5837, 0.863], ["Ti", 0.4894, 0.5352, 0.9277], ["Al", 0.9536, 0.5612, 0.4688], ["O", 0.5551, 0.027, 0.3175], ["O", 0.4795, 0.8325, 0.1971], ["O", 0.047, 0.7056, 0.9705], ["Ti", 0.2465, 0.9464, 0.3872], ["O", 0.809, 0.3341, 0.5525], ["O", 0.8308, 0.6714, 0.738], ["O", 0.5162, 0.0411, 0.0571], ["O", 0.9452, 0.4906, 0.8466], ["Ti", 0.6588, 0.3412, 0.8667]]}, "run_times": ["r²SCAN and HSE06 on the channel's crystal in our DFT code (4 atoms): 11 s on 16 vCPUs (Intel Xeon).", "melt, quench and vibrations of the glass with PET-MAD, 6 runs (112 atoms): 2,667 to 2,996 s each on 4 vCPUs (AMD EPYC).", "r²SCAN relaxation of the glass in our DFT code, 6 runs (112 atoms): 187 to 575 s each on 16 vCPUs (AMD EPYC, Intel Xeon).", "levels of the glass in our DFT code, once with HSE06 and twice with dielectric-dependent PBE0, 6 runs (112 atoms): 313 to 1,207 s each on 16 vCPUs (AMD EPYC, Intel Xeon).", "melt and quench of the insulator on the channel with PET-MAD, 10 runs (289 atoms): 1,029 to 2,101 s each on 16 vCPUs (AMD EPYC, Intel Xeon).", "r²SCAN relaxation of the stack in our DFT code, 10 runs (379 atoms): 300 to 1,077 s each on 16 vCPUs (AMD EPYC, Intel Xeon)."]}